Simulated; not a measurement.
{"material": "amorphous In₅₄Sn₃₇Ga₉ oxide", "family": "amorphous oxide semiconductors", "design": {"base": "In", "second": "Sn", "second_percent": 37, "third": "Ga", "third_percent": 9, "fourth": null, "fourth_percent": 0}, "nominal_atomic_percent": {"Ga": 3.35, "In": 20.11, "O": 62.76, "Sn": 13.78}, "method": "One cell of this glass, which learned potentials quenched from the melt and DFT then relaxed. One cell's values scatter about the glass's. Springs kept the hot anions from pairing. So fast a quench leaves more disorder than a real glass has, and the composition may really crystallise or unmix. VASP then calculated the cells in r²SCAN+rVV10 at one k-point, without spin. A cell counts as relaxed if no force is over 0.15 eV/Å. A learned potential proposes how the ions follow a strain or a field, and directions in which it slides are pinned. That can leave one cell's modulus a fifth too high. The moduli are Voigt's averages, an upper bound. Neighbours are counted within 1.32 times the cation's usual distance to its three nearest anions, and their means are over the cations. The mean bond length averages each kind of bond's median. The formation energy is from the elements' crystals and molecules, whose runs had their own cutoff and k-meshes, with no correction. The electrons' responses are plain r²SCAN's. The spectrum is of independent electrons on a finer mesh, with the empty bands raised by HSE06's shift. Tauc's line is fitted where α is 30,000 to 200,000 per cm, and no gap is given where it ends well below the cells' lowest transitions. The index is at 633 nm, from ε∞ in a finite field, with that spectrum's dispersion.", "check_against_measurements": {"summary": "Against measurements on dense films and bulk glasses of oxides and oxynitrides, this method's mean error, and its root-mean-square error in a change, were: density 1% low and 5% (45 cases); Young's modulus 18% low and 21% (29 cases); index 1% high and 3% (34 cases); dielectric constant κ 3% low and 37% (76 cases); Tauc gap 13% low and 23% (31 cases, and 1 with no value). Over amorphous materials of all sorts, they were 1% high and 2% for 50 bond lengths, and 1% high and 13% for 53 coordination numbers. No formation energy or thermal conductivity was compared.", "properties": {"density": {"bar": "met", "least_change_taken_as_resolved": "12%"}, "Young's modulus": {"bar": "missed, with an error in a change of 21% (23% among films), against a bar of 11% and 64% for predicting no change", "least_change_taken_as_resolved": "26%"}, "refractive index": {"bar": "missed, with an error in a change of 4.1% among films, against a bar of 3.5% and 19% for predicting no change", "least_change_taken_as_resolved": "7%"}, "dielectric constant κ": {"bar": "missed, with an error in a change of 37% (45% among films), against a bar of 15% and 90% for predicting no change", "least_change_taken_as_resolved": "57%"}, "mean bond length": {"bar": "missed, with an error in a change of 2.7% among films, against a bar of 2% and 22% for predicting no change", "least_change_taken_as_resolved": "4%"}, "mean coordination number": {"bar": "missed, with an error in a change of 13% (15% among films), against a bar of 10% and 69% for predicting no change", "least_change_taken_as_resolved": "17%"}}}, "atoms_in_the_cell": {"Ga": 4, "In": 20, "O": 64, "Sn": 14}, "density_g_per_cm3": 6.635, "youngs_modulus_gpa": 114.805, "mean_coordination": 5.658, "mean_bond_length_angstrom": 2.102, "formation_energy_ev_per_atom": -1.797, "bulk_modulus_gpa": 110.899, "shear_modulus_gpa": 43.242, "failures": [], "structure_from_the_learned_potential": {"cubic_cell_side_angstrom": 10.968, "positions_angstrom": {"Ga": [[10.645, 3.546, 1.171], [8.69, 8.005, 9.748], [10.121, 4.529, 6.479], [3.241, 1.557, 3.463]], "In": [[2.962, 4.048, 6.126], [5.454, 4.299, 3.5], [8.061, 2.0, 6.406], [10.096, 0.763, 2.008], [9.158, 9.974, 4.489], [6.506, 5.585, 0.224], [5.276, 3.154, 8.946], [6.881, 7.389, 3.69], [2.17, 1.111, 8.444], [8.822, 4.798, 9.124], [4.793, 0.904, 6.509], [4.397, 7.485, 1.532], [8.52, 3.819, 3.454], [4.241, 9.514, 8.798], [7.071, 2.445, 0.665], [0.747, 5.543, 3.689], [2.162, 9.341, 2.713], [7.096, 9.502, 1.38], [3.815, 6.866, 5.197], [0.887, 4.17, 8.939]], "O": [[2.202, 5.572, 9.797], [10.646, 4.805, 10.753], [4.674, 3.778, 10.878], [2.96, 1.199, 1.493], [8.731, 0.72, 8.049], [5.872, 10.292, 7.53], [3.975, 3.149, 2.654], [6.558, 7.425, 1.518], [8.309, 10.875, 2.584], [5.916, 7.327, 5.668], [5.401, 5.079, 8.21], [2.329, 7.238, 1.826], [10.048, 8.231, 8.52], [0.547, 10.809, 9.342], [6.998, 2.562, 4.177], [0.863, 0.631, 6.673], [4.895, 6.436, 3.339], [3.352, 0.057, 9.839], [4.73, 0.942, 4.471], [4.741, 6.548, 10.671], [8.3, 0.77, 10.657], [10.954, 9.042, 5.07], [5.03, 4.466, 5.547], [8.156, 4.098, 7.064], [2.522, 5.376, 4.517], [5.09, 7.82, 8.114], [3.872, 9.531, 1.571], [7.623, 0.212, 5.359], [10.446, 5.582, 7.98], [8.805, 8.237, 3.2], [10.593, 3.911, 3.071], [0.909, 3.604, 6.755], [0.222, 9.813, 2.049], [3.616, 2.437, 7.472], [9.699, 3.016, 5.425], [8.515, 8.595, 6.016], [5.847, 9.901, 10.632], [6.824, 4.306, 1.887], [7.435, 5.39, 4.468], [8.936, 2.678, 1.674], [2.127, 2.713, 9.842], [3.049, 6.002, 7.065], [7.75, 6.612, 7.58], [2.764, 8.187, 9.501], [3.206, 10.525, 7.107], [7.219, 3.84, 10.049], [5.719, 1.421, 10.115], [1.2, 8.466, 7.198], [7.61, 9.163, 8.878], [10.411, 6.034, 5.361], [1.605, 4.302, 1.426], [2.751, 8.538, 4.632], [10.357, 0.818, 4.077], [8.281, 6.379, 10.383], [8.868, 9.028, 0.335], [6.315, 1.907, 7.553], [5.942, 0.97, 1.757], [0.274, 7.841, 10.863], [10.109, 2.963, 8.837], [2.219, 2.614, 4.635], [6.231, 9.507, 3.344], [2.116, 0.054, 4.018], [0.028, 1.775, 0.443], [10.778, 6.427, 2.065]], "Sn": [[9.989, 1.169, 9.631], [1.743, 9.896, 5.771], [3.868, 6.383, 8.858], [6.844, 8.393, 7.186], [10.079, 8.221, 1.67], [0.898, 8.809, 9.187], [0.474, 1.982, 5.267], [3.054, 3.12, 0.755], [6.571, 0.573, 3.668], [6.623, 5.351, 6.475], [7.035, 0.165, 9.093], [1.209, 6.137, 0.51], [10.288, 7.688, 6.548], [4.478, 0.193, 0.523]]}}, "structure_relaxed_by_dft": {"cubic_cell_side_angstrom": 10.96, "positions_angstrom": {"Ga": [[10.641, 3.54, 1.169], [8.681, 7.995, 9.739], [10.104, 4.531, 6.466], [3.239, 1.558, 3.451]], "In": [[2.962, 4.047, 6.126], [5.445, 4.296, 3.5], [8.064, 1.99, 6.409], [10.083, 0.762, 2.01], [9.15, 9.955, 4.485], [6.506, 5.583, 0.236], [5.275, 3.155, 8.939], [6.881, 7.377, 3.687], [2.163, 1.124, 8.435], [8.815, 4.801, 9.122], [4.79, 0.909, 6.502], [4.394, 7.485, 1.536], [8.519, 3.812, 3.457], [4.231, 9.508, 8.784], [7.062, 2.445, 0.672], [0.761, 5.53, 3.674], [2.152, 9.334, 2.717], [7.083, 9.497, 1.371], [3.812, 6.866, 5.196], [0.891, 4.183, 8.92]], "O": [[2.211, 5.567, 9.798], [10.643, 4.802, 10.741], [4.682, 3.775, 10.876], [2.951, 1.2, 1.483], [8.737, 0.707, 8.042], [5.865, 10.289, 7.518], [3.969, 3.156, 2.643], [6.56, 7.418, 1.518], [8.298, 10.867, 2.589], [5.915, 7.318, 5.663], [5.393, 5.077, 8.199], [2.322, 7.23, 1.83], [10.047, 8.236, 8.512], [0.541, 10.807, 9.335], [6.988, 2.555, 4.169], [0.862, 0.643, 6.667], [4.889, 6.427, 3.338], [3.333, 0.058, 9.826], [4.727, 0.942, 4.463], [4.74, 6.542, 10.669], [8.29, 0.772, 10.65], [10.951, 9.035, 5.071], [5.029, 4.45, 5.548], [8.153, 4.096, 7.069], [2.526, 5.374, 4.522], [5.078, 7.814, 8.088], [3.861, 9.529, 1.569], [7.617, 0.204, 5.363], [10.438, 5.598, 7.971], [8.802, 8.217, 3.198], [10.603, 3.883, 3.081], [0.905, 3.606, 6.743], [0.211, 9.803, 2.051], [3.618, 2.441, 7.469], [9.68, 3.009, 5.411], [8.514, 8.57, 6.009], [5.831, 9.88, 10.612], [6.827, 4.305, 1.896], [7.446, 5.387, 4.482], [8.93, 2.677, 1.67], [2.125, 2.725, 9.837], [3.035, 5.996, 7.068], [7.736, 6.606, 7.605], [2.762, 8.183, 9.501], [3.205, 10.524, 7.095], [7.217, 3.834, 10.046], [5.703, 1.414, 10.103], [1.212, 8.469, 7.201], [7.601, 9.163, 8.868], [10.418, 6.035, 5.348], [1.608, 4.307, 1.433], [2.758, 8.54, 4.632], [10.35, 0.81, 4.074], [8.289, 6.371, 10.4], [8.862, 9.034, 0.33], [6.318, 1.906, 7.551], [5.934, 0.957, 1.751], [0.276, 7.839, 10.855], [10.105, 2.965, 8.825], [2.22, 2.621, 4.629], [6.222, 9.492, 3.351], [2.112, 0.06, 4.013], [0.038, 1.765, 0.443], [10.762, 6.41, 2.062]], "Sn": [[9.982, 1.174, 9.626], [1.742, 9.898, 5.767], [3.868, 6.382, 8.855], [6.84, 8.39, 7.175], [10.066, 8.208, 1.661], [0.901, 8.814, 9.185], [0.471, 1.989, 5.251], [3.051, 3.125, 0.749], [6.567, 0.566, 3.668], [6.62, 5.346, 6.476], [7.028, 0.167, 9.083], [1.207, 6.134, 0.507], [10.297, 7.679, 6.549], [4.465, 0.19, 0.511]]}}, "run_times": ["melt and quench on the learned potential PET-MAD-S 1.6 (with VASP's single points, to correct its pressure), 6 runs (102 atoms): 2,226 to 8,003 s each on 16 vCPUs (AMD EPYC, Intel Xeon).", "r²SCAN+rVV10 relaxation in VASP, 6 runs (102 atoms): 1,055 to 6,837 s each on 16 vCPUs (AMD EPYC, Intel Xeon).", "r²SCAN response to a field in VASP, 4 runs (102 atoms): 1,497 to 3,635 s each on 16 vCPUs (AMD EPYC, Intel Xeon).", "r²SCAN+rVV10 force constants in VASP, 4 runs (102 atoms): 1,724 to 1,786 s each on 16 vCPUs (AMD EPYC, Intel Xeon).", "r²SCAN+rVV10 elastic constants in VASP, 6 runs (102 atoms): 2,976 to 4,625 s each on 16 vCPUs (AMD EPYC, Intel Xeon).", "HSE06 levels in VASP, 4 runs (102 atoms): 340 to 500 s each on 16 vCPUs (AMD EPYC).", "r²SCAN optical spectrum in VASP, 4 runs (102 atoms): 1,603 to 2,422 s each on 16 vCPUs (AMD EPYC, Intel Xeon)."]}